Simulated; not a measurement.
{"formula": "LaFeNi2", "space_group": "R-3m", "property": "relaxed structure and formation energy", "method": {"name": "r²SCAN", "program": "dft", "known_error": "On magnetic metals in our tests, it missed measured formation enthalpies by 0.08 eV per atom and volumes by 2% on average. Its competing phases and elements may have used any of our builds. Put on one zero, their energies agreed within 0.13 meV per atom in nine of ten, but about one magnetic run in fifty ended in another state."}, "notes": ["A learned potential took the relaxation's first steps, and DFT finished it. No distortion of lower symmetry was looked for, except any that an order of spins or orbitals brings, so the crystal may be unstable against one.", "The hull is built from a list of measured and predicted phases of these elements, in the same method. Most of those were relaxed by a learned potential and then loosely by DFT, which in a few left the potential's cell as it was.", "In our tests the cohesive energies of 22 transition metals missed by 0.4 eV per atom on average, and a compound carries its elements' errors in proportion.", "The states at the Fermi level are averaged over about 0.1 eV.", "Our list of phases has no other structure of this formula, so none was compared.", "r²SCAN puts the magnetic metals Cr, Fe and Co too low in energy beside many of their compounds, so one that has been made can seem unstable, most of all where that element is among its competing phases. In our tests, the formation energies of CoSb, Co₂P, Zr₂Co, HfCo₂, FeGe, FeSi and Cr₃Si lay about 0.1 to 0.2 eV per atom above measured ones, but those of Pt's alloys with Cr or Fe (CrPt₃, FePt, FePt₃ and Fe₃Pt) lay about as far below.", "r²SCAN can give a metal moments that are too large, or that the real one lacks, and can choose the wrong order."], "values": {"formation_energy_eV_per_atom": -0.175, "energy_above_hull_meV_per_atom": 35, "cohesive_energy_eV_per_atom": 4.65, "band_gap_eV": 0.0, "states_at_fermi_level_per_eV_per_atom": 0.7, "unenhanced_sommerfeld_coefficient_mJ_per_K2_per_mol_of_atoms": 1.66, "density_g_per_cm3": 7.26, "volume_Å3_per_atom": 17.84, "magnetic_order": "antiferromagnetic", "kind_of_order_is_decided_in_this_method": true, "net_moment_μB_per_formula_unit": 0.0, "dimensions_of_bonding": 3, "is_polar": false, "nearest_neighbours_Å": {"Fe–Ni": 2.4, "La–Ni": 2.85}, "neighbours": {"La": "8 Ni (2 at 2.85 and 6 at 3.13 Å) and 6 Fe at 3.41 Å", "Fe": "6 Ni at 2.40 Å and 6 La at 3.41 Å [icosahedron]", "Ni": "3 Fe at 2.40 Å, 3 Ni at 2.50 Å and 4 La (1 at 2.85 and 3 at 3.13 Å)"}, "lowest_mixture_of_other_formulas": [{"formula": "La7Ni16", "space_group": "I-42m", "share_of_atoms": 0.559, "formation_energy_eV_per_atom": -0.278, "structure_is_from": "the Materials Project"}, {"formula": "Fe8Ni", "space_group": "I4/mmm", "share_of_atoms": 0.281, "formation_energy_eV_per_atom": -0.044, "structure_is_from": "Alexandria"}, {"formula": "LaNi", "space_group": "Cmcm", "share_of_atoms": 0.16, "formation_energy_eV_per_atom": -0.264, "structure_is_from": "the Materials Project"}], "energy_above_that_mixture_meV_per_atom": 35}, "structure": {"cell": {"a": 4.101, "c": 14.698}, "sites": [["La", "3a", 0, 0, 0], ["Fe", "3b", 0, 0, 0.5], ["Ni", "6c", 0, 0, 0.1939]], "relaxed_in": "r²SCAN", "before_relaxation": {"source": "a calculated one from the Alexandria database", "space_group": "R-3m", "cell": {"a": 4.127, "c": 14.608}, "sites": [["La", "3a", 0, 0, 0], ["Fe", "3b", 0, 0, 0.5], ["Ni", "6c", 0, 0, 0.1936]]}}, "notes_on_the_results": {"notes": ["The formation energy is relative to double hcp La, ferromagnetic bcc Fe and ferromagnetic fcc Ni."]}, "run_times": {"relaxation_and_ground_state": ["The learned potential PET-OMat, first guess at the structure, which DFT may not use (4 atoms): 7 s on 4 vCPUs (Intel Xeon).", "r²SCAN single point, 8 runs: from 4 s (4 atoms, 500 k-points, spin-polarised, light settings) to 10 s (4 atoms, 784 k-points, spin-polarised, light settings) on 4 vCPUs (AMD EPYC), summing to 50 s.", "r²SCAN single point, 4 runs (spin-polarised): from 11 s (8 atoms, 392 k-points, light settings) to 26 s (16 atoms, 216 k-points, light settings) on 16 vCPUs (AMD EPYC), summing to 66 s.", "r²SCAN relaxation, 3 runs (spin-polarised): from 10 s (4 atoms, 675 k-points, 5 steps) to 20 s (4 atoms, 3,584 k-points, 6 steps) on 16 vCPUs (AMD EPYC), summing to 43 s.", "r²SCAN single point with band energies (8 atoms, 722 k-points, bands at 208 k-points, spin-polarised): 21 s on 16 vCPUs (AMD EPYC).", "Together these used 38 vCPU-minutes."]}}